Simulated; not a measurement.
{"material": "amorphous Hf₅₁Al₃₃Ta₁₆ oxide", "family": "amorphous high-κ oxides", "design": {"base": "Hf", "second": "Al", "second_percent": 33, "third": "Ta", "third_percent": 16, "fourth": null, "fourth_percent": 0, "nitrogen": 0}, "nominal_atomic_percent": {"Al": 11.32, "Hf": 17.5, "O": 65.69, "Ta": 5.49}, "method": "One cell of this glass, which learned potentials quenched from the melt and DFT then relaxed. One cell's values scatter about the glass's. Springs kept the hot anions from pairing. So fast a quench leaves more disorder than a real glass has, and the composition may really crystallise or unmix. VASP then calculated the cells in r²SCAN+rVV10 at one k-point, without spin. A cell counts as relaxed if no force is over 0.15 eV/Å. A learned potential proposes how the ions follow a strain or a field, and directions in which it slides are pinned. That can leave one cell's modulus a fifth too high. The moduli are Voigt's averages, an upper bound. Neighbours are counted within 1.32 times the cation's usual distance to its three nearest anions, and their means are over the cations. The mean bond length averages each kind of bond's median. The formation energy is from the elements' crystals and molecules, whose runs had their own cutoff and k-meshes, with no correction. The electrons' responses are plain r²SCAN's. The spectrum is of independent electrons on a finer mesh, with the empty bands raised by HSE06's shift. Tauc's line is fitted where α is 30,000 to 200,000 per cm, and no gap is given where it ends well below the cells' lowest transitions. The index is at 633 nm, from ε∞ in a finite field, with that spectrum's dispersion.", "check_against_measurements": {"summary": "Against measurements on dense films and bulk glasses of oxides and oxynitrides, this method's mean error, and its root-mean-square error in a change, were: density 1% low and 5% (45 cases); Young's modulus 18% low and 21% (29 cases); index 1% high and 3% (34 cases); dielectric constant κ 3% low and 37% (76 cases); Tauc gap 13% low and 23% (31 cases, and 1 with no value). Over amorphous materials of all sorts, they were 1% high and 2% for 50 bond lengths, and 1% high and 13% for 53 coordination numbers. No formation energy or thermal conductivity was compared.", "properties": {"density": {"bar": "met", "least_change_taken_as_resolved": "12%"}, "Young's modulus": {"bar": "missed, with an error in a change of 21% (23% among films), against a bar of 11% and 64% for predicting no change", "least_change_taken_as_resolved": "26%"}, "refractive index": {"bar": "missed, with an error in a change of 4.1% among films, against a bar of 3.5% and 19% for predicting no change", "least_change_taken_as_resolved": "7%"}, "dielectric constant κ": {"bar": "missed, with an error in a change of 37% (45% among films), against a bar of 15% and 90% for predicting no change", "least_change_taken_as_resolved": "57%"}, "Tauc gap": {"bar": "missed, with an error in a change of 23%, against a bar of 9% and 39% for predicting no change", "least_change_taken_as_resolved": "26%"}, "mean bond length": {"bar": "missed, with an error in a change of 2.7% among films, against a bar of 2% and 22% for predicting no change", "least_change_taken_as_resolved": "4%"}, "mean coordination number": {"bar": "missed, with an error in a change of 13% (15% among films), against a bar of 10% and 69% for predicting no change", "least_change_taken_as_resolved": "17%"}}}, "atoms_in_the_cell": {"Al": 11, "Hf": 17, "O": 63, "Ta": 5}, "density_g_per_cm3": 7.772, "youngs_modulus_gpa": 136.224, "mean_coordination": 5.909, "mean_bond_length_angstrom": 2.018, "formation_energy_ev_per_atom": -3.444, "bulk_modulus_gpa": 106.705, "shear_modulus_gpa": 52.914, "failures": [], "structure_from_the_learned_potential": {"cubic_cell_side_angstrom": 10.461, "positions_angstrom": {"Al": [[8.239, 9.157, 9.971], [2.303, 4.195, 5.55], [1.081, 3.587, 2.766], [8.642, 4.752, 2.304], [1.112, 5.617, 7.428], [3.125, 0.361, 9.967], [5.931, 2.841, 2.394], [1.609, 2.878, 0.175], [0.566, 0.269, 8.773], [5.113, 0.223, 2.039], [8.963, 9.347, 3.744]], "Hf": [[4.184, 9.76, 7.486], [3.192, 7.524, 4.877], [3.892, 5.194, 1.912], [6.285, 4.91, 4.905], [7.204, 3.727, 7.422], [1.702, 7.915, 9.947], [9.056, 6.699, 5.315], [10.38, 2.43, 6.128], [9.024, 2.185, 9.719], [7.255, 7.475, 2.231], [5.344, 2.379, 9.994], [4.012, 5.511, 7.758], [3.261, 2.373, 7.713], [0.625, 8.957, 6.433], [0.823, 6.994, 2.633], [3.661, 1.916, 4.66], [6.829, 7.0, 8.195]], "O": [[1.689, 8.651, 1.824], [7.708, 5.759, 3.621], [4.904, 3.579, 8.364], [4.752, 0.687, 9.035], [4.459, 9.093, 4.443], [5.214, 6.693, 4.689], [7.745, 3.202, 2.695], [1.914, 2.315, 6.108], [0.689, 8.903, 8.494], [1.388, 10.363, 0.027], [3.581, 8.97, 9.647], [7.239, 8.617, 3.913], [10.22, 2.575, 4.052], [2.108, 4.231, 1.263], [9.422, 7.582, 3.242], [5.927, 5.42, 6.952], [8.182, 6.024, 1.166], [2.406, 4.222, 7.958], [2.387, 0.617, 3.699], [8.202, 8.868, 1.228], [7.503, 7.484, 6.339], [5.538, 6.505, 1.541], [3.492, 0.334, 1.312], [6.434, 8.588, 9.553], [10.258, 10.355, 2.891], [5.069, 3.735, 0.999], [0.941, 2.068, 1.718], [9.405, 8.934, 5.379], [5.158, 4.204, 3.361], [0.135, 0.505, 6.913], [1.253, 7.93, 4.437], [3.122, 2.271, 9.969], [8.027, 0.507, 3.805], [4.859, 7.756, 7.067], [5.117, 1.464, 3.36], [0.067, 6.942, 6.668], [3.965, 3.621, 5.918], [0.03, 5.167, 8.745], [3.243, 6.827, 0.627], [2.418, 0.481, 8.266], [9.323, 3.972, 0.423], [9.042, 2.785, 7.567], [7.131, 2.537, 9.167], [5.125, 6.4, 9.288], [0.563, 2.149, 9.36], [8.253, 5.004, 6.005], [10.385, 4.991, 2.833], [0.595, 4.438, 6.047], [4.125, 1.015, 6.358], [8.661, 7.566, 9.195], [9.158, 0.099, 9.307], [2.714, 6.26, 3.222], [6.1, 1.405, 1.163], [2.737, 5.915, 6.079], [5.487, 8.998, 1.63], [0.286, 6.831, 0.51], [2.294, 6.663, 8.513], [6.564, 3.081, 5.707], [6.066, 9.868, 6.616], [2.643, 8.927, 6.371], [8.781, 1.34, 1.034], [2.428, 3.559, 3.868], [7.708, 5.276, 8.856]], "Ta": [[5.995, 8.498, 5.38], [9.044, 1.614, 2.82], [1.598, 0.081, 2.096], [4.876, 7.806, 0.186], [9.285, 5.781, 9.947]]}}, "structure_relaxed_by_dft": {"cubic_cell_side_angstrom": 10.386, "positions_angstrom": {"Al": [[8.16, 9.109, 9.82], [2.201, 4.218, 5.512], [1.07, 3.586, 2.762], [8.578, 4.699, 2.229], [1.068, 5.568, 7.491], [3.112, 0.34, 9.894], [5.947, 2.751, 2.382], [1.56, 2.932, 0.122], [0.545, 0.281, 8.707], [5.141, 0.157, 2.042], [8.923, 9.295, 3.786]], "Hf": [[4.161, 9.719, 7.379], [3.147, 7.465, 4.847], [3.84, 5.143, 1.938], [6.253, 4.895, 4.854], [7.067, 3.621, 7.351], [1.695, 7.91, 9.923], [9.124, 6.493, 5.254], [10.268, 2.411, 6.067], [8.952, 2.198, 9.654], [7.217, 7.463, 2.189], [5.276, 2.35, 9.952], [3.958, 5.44, 7.67], [3.187, 2.36, 7.669], [0.579, 8.844, 6.436], [0.793, 6.972, 2.607], [3.893, 2.151, 4.625], [6.77, 6.94, 8.042]], "O": [[1.753, 8.619, 1.911], [7.638, 5.719, 3.534], [4.866, 3.534, 8.307], [4.71, 0.681, 8.945], [4.415, 9.031, 4.377], [5.131, 6.618, 4.6], [7.709, 3.164, 2.693], [1.876, 2.402, 6.057], [0.646, 8.85, 8.478], [1.399, 10.278, 0.055], [3.573, 8.895, 9.567], [7.166, 8.683, 3.809], [10.22, 2.636, 3.989], [2.069, 4.24, 1.244], [9.312, 7.556, 3.192], [5.884, 5.354, 6.882], [8.092, 5.978, 1.099], [2.34, 4.198, 7.987], [2.519, 0.829, 3.642], [8.188, 8.797, 1.135], [7.431, 7.267, 6.133], [5.495, 6.406, 1.538], [3.539, 0.318, 1.288], [6.378, 8.523, 9.417], [10.264, 10.282, 2.954], [5.042, 3.693, 1.047], [0.924, 2.077, 1.687], [9.282, 8.783, 5.404], [5.051, 3.977, 3.441], [0.139, 0.5, 6.822], [1.117, 7.719, 4.518], [3.081, 2.254, 9.918], [8.087, 0.569, 3.902], [4.813, 7.692, 6.971], [5.228, 1.357, 3.366], [10.364, 6.863, 6.79], [3.886, 3.774, 5.979], [0.062, 4.973, 8.82], [3.206, 6.753, 0.625], [2.39, 0.464, 8.195], [9.24, 3.933, 0.502], [8.931, 2.729, 7.506], [7.061, 2.523, 9.132], [5.117, 6.307, 9.19], [0.563, 2.129, 9.245], [8.167, 4.808, 5.865], [10.297, 5.002, 2.845], [0.497, 4.484, 6.013], [4.106, 1.078, 6.29], [8.602, 7.52, 9.036], [9.069, 0.131, 9.18], [2.692, 6.266, 3.195], [6.097, 1.351, 1.135], [2.632, 5.918, 6.075], [5.508, 8.875, 1.593], [0.252, 6.834, 0.511], [2.254, 6.637, 8.492], [6.326, 2.99, 5.64], [6.071, 9.778, 6.549], [2.598, 8.892, 6.297], [8.74, 1.276, 1.023], [2.449, 3.655, 3.825], [7.679, 5.219, 8.713]], "Ta": [[5.972, 8.431, 5.282], [9.063, 1.601, 2.788], [1.676, 0.151, 2.131], [4.847, 7.692, 0.155], [9.184, 5.786, 9.854]]}}, "run_times": ["melt and quench on the learned potential PET-MAD-S 1.6 (with VASP's single points, to correct its pressure), 6 runs (96 to 102 atoms): 4,691 to 6,670 s each on 4 vCPUs (AMD EPYC).", "r²SCAN+rVV10 relaxation in VASP, 6 runs (96 to 102 atoms): 321 to 570 s each on 16 vCPUs (AMD EPYC, Intel Xeon).", "r²SCAN response to a field in VASP, 4 runs (96 to 102 atoms): 928 to 1,344 s each on 16 vCPUs (AMD EPYC, Intel Xeon).", "r²SCAN+rVV10 force constants in VASP, 4 runs (96 to 102 atoms): 409 to 651 s each on 16 vCPUs (AMD EPYC, Intel Xeon).", "r²SCAN+rVV10 elastic constants in VASP, 6 runs (96 to 102 atoms): 895 to 1,391 s each on 16 vCPUs (AMD EPYC, Intel Xeon).", "HSE06 levels in VASP, 4 runs (96 to 102 atoms): 166 to 297 s each on 16 vCPUs (AMD EPYC, Intel Xeon).", "r²SCAN optical spectrum in VASP, 4 runs (96 to 102 atoms): 485 to 657 s each on 16 vCPUs (AMD EPYC, Intel Xeon)."]}